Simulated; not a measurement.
{"formula": "ZrNb2V9", "space_group": "R-3m", "property": "orbital make-up of the electronic states", "method": {"name": "r²SCAN, with Löwdin's projections of the states", "program": "our DFT code", "known_error": "In our tests on 61 crystals, our DFT code and VASP agreed within 0.05 eV on a centre and 1 point on a share nine times in ten, but another choice of orbitals often changes a share by 10 to 60% of itself, and typically moves a centre by 0.1 eV, or by 0.3 for an early metal's d and 0.7 for a metal's p."}, "notes": ["Our DFT code projects the states on free atoms' orbitals, made orthogonal by Löwdin's method, and our own script averages over energy, so counts and shares are approximate.", "A shell's centre is the mean energy of the middle 80% of its filled states, over all its element's atoms, and its marks are the means around their 10% and 90% points. Its count includes its share of the bonds, so a formally empty shell has one too.", "Energies are from the Fermi level, and states are counted down to −17 eV. A shell may have gaps between its marks, so its centre is a mean and needn't be a level. Weight in a distant band can pull a mark far out, and the centre too.", "Densities of states are of both spins, and are converged to about 5%, except beside narrow peaks and in dips. Those at the Fermi level are averaged over about 0.1 eV, so beside a steep edge they take in its tail.", "The rest of the states lies in shells that aren't named, such as most elements' outer s, or in no orbital, as between the atoms. Most metals' empty p shells aren't projected on, so their neighbours' counts and shares take in part of that weight."], "structure": {"cell": {"a": 5.22, "c": 23.336}, "sites": [["Zr", "3a", 0, 0, 0], ["Nb", "6c", 0, 0, 0.1455], ["V", "3b", 0, 0, 0.5], ["V", "6c", 0, 0, 0.3329], ["V", "18h", 0.1649, 0.8351, 0.25]], "relaxed_in": "r²SCAN", "starting_structure": "a calculated one from the Alexandria database"}, "values": {"filled_shells": {"Zr 4d": {"electrons_per_atom": 3.0, "centre_eV": -1.41, "lower_mark_eV": -3.0, "upper_mark_eV": -0.3}, "Nb 4d": {"electrons_per_atom": 4.3, "centre_eV": -1.46, "lower_mark_eV": -3.1, "upper_mark_eV": -0.3}, "V 3d": {"electrons_per_atom": 4.0, "centre_eV": -1.31, "lower_mark_eV": -2.8, "upper_mark_eV": -0.3}}, "states_at_the_fermi_level_per_eV_per_atom": 1.16, "mean_states_per_eV_per_atom_in_ranges_from_the_fermi_level": {"−1.5 to 0 eV": 1.76, "−0.3 to 0 eV": 1.64, "0 to 0.3 eV": 0.94, "0 to 1.5 eV": 0.85}, "shares_at_the_fermi_level_percent": {"V 3d": 73, "Nb 4d": 12, "Zr 4d": 3, "the rest": 12}, "states_at_the_fermi_level_per_eV_per_atom_of_its_element": {"Zr 4d": 0.48, "Nb 4d": 0.86, "V 3d": 1.12}}, "ground_state": {"method": "r²SCAN", "program": "our DFT code", "energy_above_hull_meV_per_atom": 104, "magnetic_order": "none"}, "notes_on_the_results": {"notes": ["Within 1.5 eV of the Fermi level the density of states, per eV and atom and averaged over about 0.1 eV, is highest (2.22) at −0.80 eV. It stays above half of that from −1.73 to +0.03 eV, which reaches beyond those 1.5 eV. Within 1.5 eV of the Fermi level it is lowest (0.51) at +0.60 eV."]}, "run_times": {"this_property": ["Our DFT code, r²SCAN single point with density of states (12 atoms, 8×8×8 k-mesh, 15×15×15 k-mesh for the density of states): 25 s on 16 vCPUs (AMD EPYC)."]}}